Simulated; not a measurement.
{"material": "amorphous Sn₇₉Si₁₃Zn₈ oxide", "family": "amorphous oxide semiconductors", "design": {"base": "Sn", "second": "Zn", "second_percent": 8, "third": "Si", "third_percent": 13, "fourth": null, "fourth_percent": 0}, "nominal_atomic_percent": {"O": 65.75, "Si": 4.45, "Sn": 27.05, "Zn": 2.74}, "method": "One cell of this glass, which learned potentials quenched from the melt and DFT then relaxed. One cell's values scatter about the glass's. Springs kept the hot anions from pairing. So fast a quench leaves more disorder than a real glass has, and the composition may really crystallise or unmix. VASP then calculated the cells in r²SCAN+rVV10 at one k-point, without spin. A learned potential proposes how the ions follow a strain or a field, and directions in which it slides are pinned. That can leave one cell's modulus a fifth too high. The moduli are Voigt's averages, an upper bound. Neighbours are counted within 1.32 times the cation's usual distance to its three nearest anions, and their means are over the cations. The mean bond length averages each kind of bond's median. The formation energy is from the elements' crystals and molecules, with no correction. The electrons' responses are plain r²SCAN's. The spectrum is of independent electrons on a finer mesh, with the empty bands raised by HSE06's shift. Tauc's line is fitted where α is 30,000 to 200,000 per cm, and no gap is given where it ends well below the cells' lowest transitions. The index is at 633 nm, from ε∞ in a finite field, with that spectrum's dispersion.", "check_against_measurements": {"summary": "Against measurements on dense films and bulk glasses of oxides and oxynitrides, this method's mean error, and its root-mean-square error in a change, were: density 1% low and 5% (45 cases); Young's modulus 18% low and 21% (29 cases); index 1% high and 3% (34 cases); dielectric constant κ 3% low and 37% (76 cases); Tauc gap 13% low and 23% (31 cases, and 1 with no value). Over amorphous materials of all sorts, they were 1% high and 2% for 50 bond lengths, and 1% high and 13% for 53 coordination numbers. No formation energy or thermal conductivity was compared.", "properties": {"density": {"bar": "met", "least_change_taken_as_resolved": "12%"}, "Young's modulus": {"bar": "missed, with an error in a change of 21% (23% among films), against a bar of 11% and 64% for predicting no change", "least_change_taken_as_resolved": "26%"}, "refractive index": {"bar": "missed, with an error in a change of 4.1% among films, against a bar of 3.5% and 19% for predicting no change", "least_change_taken_as_resolved": "7%"}, "dielectric constant κ": {"bar": "missed, with an error in a change of 37% (45% among films), against a bar of 15% and 90% for predicting no change", "least_change_taken_as_resolved": "57%"}, "mean bond length": {"bar": "missed, with an error in a change of 2.7% among films, against a bar of 2% and 22% for predicting no change", "least_change_taken_as_resolved": "4%"}, "mean coordination number": {"bar": "missed, with an error in a change of 13% (15% among films), against a bar of 10% and 69% for predicting no change", "least_change_taken_as_resolved": "17%"}}}, "atoms_in_the_cell": {"O": 65, "Si": 4, "Sn": 27, "Zn": 3}, "density_g_per_cm3": 6.031, "youngs_modulus_gpa": 98.105, "mean_coordination": 5.618, "mean_bond_length_angstrom": 2.035, "formation_energy_ev_per_atom": -1.841, "bulk_modulus_gpa": 90.467, "shear_modulus_gpa": 37.182, "failures": [], "structure_from_the_learned_potential": {"cubic_cell_side_angstrom": 10.811, "positions_angstrom": {"O": [[9.846, 9.277, 3.281], [6.094, 1.831, 1.963], [2.754, 10.064, 10.03], [2.743, 7.782, 8.088], [8.02, 9.499, 0.771], [4.545, 3.069, 3.921], [10.707, 6.572, 7.622], [3.356, 2.304, 6.183], [3.543, 6.145, 5.813], [1.469, 2.35, 3.495], [3.48, 10.604, 6.902], [9.185, 4.044, 0.414], [0.641, 2.215, 0.925], [5.416, 3.847, 6.352], [5.48, 5.645, 8.307], [9.287, 0.808, 1.722], [6.983, 2.037, 4.861], [1.454, 4.375, 5.911], [1.428, 10.429, 1.7], [0.811, 10.349, 4.778], [5.846, 10.486, 5.687], [5.472, 0.797, 10.324], [5.937, 7.722, 10.413], [5.036, 9.528, 8.939], [3.868, 6.426, 10.317], [8.491, 1.857, 9.727], [6.509, 4.907, 0.731], [5.082, 10.094, 1.571], [4.451, 0.512, 3.635], [7.187, 10.337, 3.244], [8.742, 6.393, 9.53], [9.297, 3.732, 5.854], [4.954, 3.181, 9.382], [5.824, 1.156, 7.728], [6.258, 8.211, 7.264], [8.593, 9.227, 6.336], [1.026, 7.007, 3.136], [7.43, 3.654, 8.095], [4.298, 4.498, 1.566], [0.936, 4.789, 1.685], [9.789, 1.441, 4.182], [0.011, 3.257, 8.756], [7.398, 5.621, 6.399], [10.291, 4.775, 3.769], [8.644, 0.888, 7.08], [0.272, 1.925, 6.549], [2.66, 4.634, 8.056], [7.186, 7.127, 1.699], [7.676, 10.153, 9.237], [2.544, 1.661, 9.15], [8.001, 3.447, 2.891], [0.558, 5.745, 9.994], [3.559, 8.794, 4.595], [0.738, 9.762, 7.302], [3.453, 1.626, 1.399], [1.434, 7.631, 5.556], [2.743, 4.919, 3.653], [6.455, 5.306, 3.843], [4.284, 7.434, 2.558], [0.15, 0.031, 9.909], [9.667, 6.556, 1.877], [8.96, 6.854, 4.641], [6.649, 8.053, 4.172], [10.572, 8.181, 9.775], [2.347, 3.705, 0.021]], "Si": [[0.085, 5.787, 2.598], [6.376, 4.711, 7.309], [10.314, 6.663, 9.212], [4.75, 0.847, 2.028]], "Sn": [[1.825, 0.854, 0.162], [1.766, 6.166, 7.041], [2.208, 9.535, 5.936], [2.521, 3.508, 2.116], [5.961, 3.826, 2.597], [6.594, 2.213, 9.366], [7.126, 10.294, 7.275], [3.695, 4.56, 9.729], [5.16, 1.642, 5.485], [8.288, 4.839, 4.476], [0.208, 3.106, 4.871], [4.812, 7.536, 8.656], [5.347, 9.534, 3.946], [4.031, 0.435, 8.683], [7.947, 1.42, 3.222], [3.55, 4.148, 5.395], [1.244, 9.193, 9.092], [2.909, 6.929, 3.95], [9.119, 0.122, 10.606], [6.202, 9.692, 10.648], [7.577, 7.572, 5.911], [8.129, 8.592, 2.654], [9.33, 2.667, 7.618], [0.168, 0.312, 2.978], [8.323, 5.773, 0.564], [5.215, 6.483, 1.109], [0.245, 3.898, 10.672]], "Zn": [[1.745, 2.743, 7.665], [10.213, 0.032, 6.217], [10.634, 7.998, 4.492]]}}, "structure_relaxed_by_dft": {"cubic_cell_side_angstrom": 10.783, "positions_angstrom": {"O": [[9.838, 9.26, 3.275], [6.085, 1.824, 1.946], [2.757, 10.031, 10.018], [2.733, 7.757, 8.072], [8.02, 9.442, 0.775], [4.522, 3.068, 3.891], [10.666, 6.55, 7.587], [3.333, 2.301, 6.158], [3.555, 6.14, 5.807], [1.468, 2.354, 3.483], [3.493, 10.59, 6.883], [9.134, 4.041, 0.414], [0.59, 2.181, 0.927], [5.401, 3.828, 6.338], [5.464, 5.624, 8.293], [9.246, 0.801, 1.712], [6.95, 2.054, 4.837], [1.448, 4.384, 5.888], [1.426, 10.397, 1.686], [0.834, 10.349, 4.755], [5.847, 10.456, 5.668], [5.487, 0.785, 10.328], [5.941, 7.672, 10.372], [5.022, 9.494, 8.932], [3.836, 6.418, 10.296], [8.482, 1.841, 9.702], [6.481, 4.879, 0.706], [5.079, 10.046, 1.578], [4.45, 0.517, 3.627], [7.18, 10.299, 3.241], [8.694, 6.387, 9.487], [9.262, 3.73, 5.844], [4.917, 3.152, 9.364], [5.822, 1.159, 7.727], [6.242, 8.188, 7.248], [8.592, 9.199, 6.317], [1.029, 7.01, 3.123], [7.411, 3.643, 8.081], [4.275, 4.489, 1.539], [0.941, 4.785, 1.677], [9.762, 1.449, 4.172], [0.011, 3.256, 8.734], [7.379, 5.602, 6.379], [10.261, 4.77, 3.749], [8.614, 0.89, 7.041], [0.275, 1.922, 6.529], [2.656, 4.622, 8.039], [7.146, 7.101, 1.714], [7.677, 10.095, 9.208], [2.537, 1.65, 9.118], [7.983, 3.446, 2.883], [0.539, 5.722, 9.966], [3.557, 8.781, 4.59], [0.742, 9.746, 7.283], [3.443, 1.619, 1.392], [1.437, 7.618, 5.55], [2.739, 4.925, 3.647], [6.417, 5.295, 3.83], [4.263, 7.419, 2.554], [0.154, 0.031, 9.87], [9.639, 6.56, 1.859], [8.931, 6.846, 4.607], [6.629, 8.023, 4.178], [10.541, 8.161, 9.747], [2.322, 3.653, 0.025]], "Si": [[0.088, 5.789, 2.585], [6.361, 4.694, 7.294], [10.273, 6.645, 9.177], [4.741, 0.838, 2.011]], "Sn": [[1.821, 0.864, 0.156], [1.759, 6.147, 7.027], [2.209, 9.529, 5.923], [2.525, 3.506, 2.126], [5.944, 3.815, 2.579], [6.581, 2.225, 9.375], [7.116, 10.269, 7.256], [3.667, 4.541, 9.729], [5.136, 1.631, 5.476], [8.258, 4.828, 4.459], [0.204, 3.108, 4.859], [4.796, 7.51, 8.625], [5.337, 9.505, 3.924], [4.04, 0.439, 8.673], [7.924, 1.415, 3.212], [3.552, 4.148, 5.381], [1.248, 9.167, 9.071], [2.899, 6.925, 3.95], [9.103, 0.103, 10.577], [6.205, 9.64, 10.625], [7.565, 7.549, 5.908], [8.125, 8.548, 2.666], [9.303, 2.656, 7.603], [0.171, 0.329, 2.958], [8.282, 5.777, 0.554], [5.187, 6.467, 1.107], [0.226, 3.876, 10.657]], "Zn": [[1.748, 2.727, 7.642], [10.181, 0.025, 6.179], [10.612, 7.988, 4.497]]}}, "run_times": ["melt and quench on the learned potential PET-MAD-S 1.6, 6 runs (99 to 102 atoms): 2,406 to 7,042 s each on 16 vCPUs (AMD EPYC).", "r²SCAN+rVV10 relaxation in VASP, 6 runs (99 to 102 atoms): 509 to 2,582 s each on 16 vCPUs (AMD EPYC, Intel Xeon).", "r²SCAN response to a field in VASP, 4 runs (99 to 102 atoms): 1,402 to 2,543 s each on 16 vCPUs (AMD EPYC, Intel Xeon).", "r²SCAN+rVV10 force constants in VASP, 4 runs (99 to 102 atoms): 1,213 to 1,707 s each on 16 vCPUs (AMD EPYC, Intel Xeon).", "r²SCAN+rVV10 elastic constants in VASP, 6 runs (99 to 102 atoms): 2,011 to 3,642 s each on 16 vCPUs (AMD EPYC, Intel Xeon).", "HSE06 levels in VASP, 4 runs (99 to 102 atoms): 177 to 327 s each on 16 vCPUs (AMD EPYC, Intel Xeon).", "r²SCAN optical spectrum in VASP, 4 runs (99 to 102 atoms): 1,710 to 2,445 s each on 16 vCPUs (AMD EPYC, Intel Xeon)."]}